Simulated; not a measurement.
{"series": "Crystals of M(C11H19O4)2(NMe2)2 (C11H19O4 is CC(C)(C)OC(=O)C=C([O-])OC(C)(C)C; NMe2 is C[N-]C)", "what_changes": "the metal M, or the crystal's form", "about": "These values are gathered from the members' own records, and the series may have further members that aren't given here. A pair of members is compared in the methods that have both. The methods disagree on it if two put it in opposite orders, each by more than any stated margin, and it's otherwise too close to tell if one is within that margin. Signs are counted likewise. A percentage is null where the mean size is within the margin. Agreement between methods doesn't show that they're right.", "quantities": [{"quantity": "the static energy of sublimation, in kJ/mol", "methods_and_checks": ["Plane-wave PAW DFT in VASP 6.6.1, at 520 eV, without spin–orbit coupling. rev-vdW-DF2 relaxed the crystal, with its cell and in its starting symmetry unless a mode at Γ proved clearly unstable, and the free molecule. r²SCAN-D4, r²SCAN+rVV10 and, in all but the dearest crystals, PBE0-D4 are single points on those structures. The compound is taken to stay this crystal and to evaporate whole: melting, other crystal forms, the loss of a ligand and decomposition weren't calculated, so a value doesn't show that it can be sublimed. In a check against measurements, rev-vdW-DF2 met our marks for enthalpies and temperatures, but missed our mark for changes between like compounds. They're mostly halides, carbonyls, cyclopentadienyls and β-diketonates, with no amide or alkoxide. Some vibrations, single points and gases' shapes were redone after its first scores. On 69 measured crystals the enthalpy's mean error was 13% in rev-vdW-DF2, 13% in r²SCAN-D4, 19% in r²SCAN+rVV10 and 11% in PBE0-D4, with biases of +8%, +3%, +17% and +3%. Part of that is the measurements', as two of one compound differ by 13% on average, in the 39 that have several. In rev-vdW-DF2 the change between 92 like pairs was off by 14 kJ/mol (81% of its mean size), with the right sign in 40 of the 53 changes of 10 kJ/mol or more. On 29, the kelvins at which a measured pressure is reached were off by 8%, 12%, 8% and 12%, in that order of methods, and the pressures by a mean 1.0, 1.6, 1.0 and 1.7 powers of ten. For the 16 metal-organics, hypothetical packings included, log10 of the calculated pressure over the measured one averaged +1.2, +1.9, +0.1 and +2.4, and 9 M(acac)3's entropies of sublimation were 12 to 20% too high, which r²SCAN+rVV10's high enthalpies offset. Hypothetical packings were off by 24% in 25 enthalpies and 15% in 6 temperatures, in rev-vdW-DF2. The worst temperature, ZrBr4's, was off by -44%."], "members": [{"member": "Ti(C11H19O4)2(NMe2)2 in P-1, COD 7007227", "rev-vdW-DF2": 141.9, "r²SCAN-D4": 121.6, "r²SCAN+rVV10": 144.9, "PBE0-D4": 117.8}, {"member": "Zr(C11H19O4)2(NMe2)2 in P-1, hypothetical, packed as its analogue in COD 7007227", "rev-vdW-DF2": 142.8, "r²SCAN-D4": 122.7, "r²SCAN+rVV10": 146.4, "PBE0-D4": 119.0}, {"member": "Hf(C11H19O4)2(NMe2)2 in P-1, hypothetical, packed as its analogue in COD 7007227", "rev-vdW-DF2": 143.1, "r²SCAN-D4": 122.6, "r²SCAN+rVV10": 146.6, "PBE0-D4": 119.2}], "agreement": {"margin": 2.0, "all methods": {"on_each_member's_sign": {"agree": 3, "disagree": 0}, "on_each_pair's_order": {"agree": 0, "disagree": 0, "too_close_to_tell": 3}}, "r²SCAN-D4 against rev-vdW-DF2": {"on_each_member's_sign": {"agree": 3, "disagree": 0}, "on_each_pair's_order": {"agree": 0, "disagree": 0, "too_close_to_tell": 3}, "mean_difference": -20.3, "mean_absolute_difference_as_percent_of_the_mean_size": 14.2, "mean_absolute_difference_in_changes_between_members_as_percent_of_their_mean_size": null}, "r²SCAN+rVV10 against rev-vdW-DF2": {"on_each_member's_sign": {"agree": 3, "disagree": 0}, "on_each_pair's_order": {"agree": 0, "disagree": 0, "too_close_to_tell": 3}, "mean_difference": 3.37, "mean_absolute_difference_as_percent_of_the_mean_size": 2.4, "mean_absolute_difference_in_changes_between_members_as_percent_of_their_mean_size": null}, "PBE0-D4 against rev-vdW-DF2": {"on_each_member's_sign": {"agree": 3, "disagree": 0}, "on_each_pair's_order": {"agree": 0, "disagree": 0, "too_close_to_tell": 3}, "mean_difference": -23.9, "mean_absolute_difference_as_percent_of_the_mean_size": 16.8, "mean_absolute_difference_in_changes_between_members_as_percent_of_their_mean_size": null}}}]}